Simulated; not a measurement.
{"formula": "Ni4AlAs3", "space_group": "P-6m2", "property": "relaxed structure and formation energy", "method": {"name": "r²SCAN", "program": "dft", "known_error": "On compounds other than oxides and halides in our tests, it missed measured formation enthalpies by 0.06 eV per atom and volumes by 1.6% on average. Its competing phases and elements may have used any of our builds. Put on one zero, their energies agreed within 0.13 meV per atom in nine of ten, but about one magnetic run in fifty ended in another state."}, "notes": ["A learned potential took the relaxation's first steps, and DFT finished it. No distortion of lower symmetry was looked for, except any that an order of spins or orbitals brings, so the crystal may be unstable against one.", "The hull is built from a list of measured and predicted phases of these elements, in the same method. Most of those were relaxed by a learned potential and then loosely by DFT, which in a few left the potential's cell as it was.", "In our tests the cohesive energies of 22 transition metals missed by 0.4 eV per atom on average, and a compound carries its elements' errors in proportion.", "The states at the Fermi level are averaged over about 0.1 eV.", "A label such as Ni1 counts that element's sites, in the structure's order.", "The formation energy is relative to ferromagnetic fcc Ni, fcc Al and black As (not its usual form).", "Our list of phases has no other structure of this formula, so none was compared.", "The relaxed crystal is itself among the listed phases, one from the Materials Project."], "structure": {"cell": {"a": 3.623, "c": 9.796}, "sites": [["Ni", "2g", 0, 0, 0.1267], ["Ni", "2g", 0, 0, 0.3744], ["Al", "1c", "1/3", "2/3", 0], ["As", "1d", "1/3", "2/3", 0.5], ["As", "2i", "2/3", "1/3", 0.2378]], "relaxed_in": "r²SCAN", "before_relaxation": {"source": "a calculated one from the Materials Project", "space_group": "P-6m2", "cell": {"a": 3.639, "c": 9.946}, "sites": [["Ni", "2g", 0, 0, 0.1268], ["Ni", "2g", 0, 0, 0.3741], ["Al", "1c", "1/3", "2/3", 0], ["As", "1d", "1/3", "2/3", 0.5], ["As", "2i", "2/3", "1/3", 0.2434]]}}, "values": {"formation_energy_eV_per_atom": -0.327, "energy_above_hull_meV_per_atom": 68, "cohesive_energy_eV_per_atom": 4.18, "band_gap_eV": 0.0, "states_at_fermi_level_per_eV_per_atom": 0.6, "unenhanced_sommerfeld_coefficient_mJ_per_K2_per_mol_of_atoms": 1.41, "density_g_per_cm3": 7.25, "volume_Å3_per_atom": 13.92, "magnetic_order": "none", "dimensions_of_bonding": 3, "is_polar": false, "nearest_neighbours_Å": {"Ni–As": 2.36, "Ni–Al": 2.43}, "neighbours": {"Ni1": "3 As at 2.36 Å, 2 Ni at 2.43 and 2.48 Å and 3 Al at 2.43 Å", "Ni2": "6 As (3 at 2.43 and 3 at 2.48 Å) and 2 Ni at 2.43 and 2.46 Å [NiAs₆ octahedron, angles 85 to 97°]", "Al": "6 Ni at 2.43 Å", "As1": "6 Ni at 2.43 Å", "As2": "6 Ni (3 at 2.36 and 3 at 2.48 Å)"}, "shortest_distances_of_other_pairs_Å": {"Al–Al": 3.62}, "lowest_mixture_of_other_formulas": [{"formula": "Ni11As8", "space_group": "P4_12_12", "share_of_atoms": 0.75, "formation_energy_eV_per_atom": -0.309, "structure_is_from": "the Materials Project"}, {"formula": "NiAl", "space_group": "Pm-3m", "share_of_atoms": 0.132, "formation_energy_eV_per_atom": -0.676, "structure_is_from": "the Materials Project"}, {"formula": "AlAs", "space_group": "F-43m", "share_of_atoms": 0.118, "formation_energy_eV_per_atom": -0.626, "structure_is_from": "the Materials Project"}], "energy_above_that_mixture_meV_per_atom": 68}, "notes_on_the_results": {"notes": ["Through its 3 As, Ni1 shares a face with 1 Ni, and corners with 12 Ni (Ni–As–Ni 100 to 128°). Through its 6 As, Ni2 shares faces with 2 Ni, edges with 6 Ni, and corners with 12 Ni (Ni–As–Ni 128 to 129°). That count leaves out Al.", "No lower state came from starting with parallel or opposed spins."]}, "run_times": {"relaxation_and_ground_state": ["The learned potential PET-OMat, first guess at the structure, which DFT may not use (8 atoms): 10 s on 4 vCPUs (AMD EPYC).", "r²SCAN single point, 9 runs (8 atoms): from 11 s (400 k-points, light settings) to 21 s (400 k-points, spin-polarised, light settings) on 4 vCPUs (AMD EPYC), summing to 2.5 min.", "r²SCAN single point, 2 runs (16 atoms, 200 k-points, spin-polarised, light settings): 12 to 16 s each on 16 vCPUs (AMD EPYC).", "r²SCAN relaxation (8 atoms, 400 k-points, 5 steps): 20 s on 4 vCPUs (AMD EPYC).", "r²SCAN relaxation (8 atoms, 980 k-points, 4 steps): 11 s on 16 vCPUs (AMD EPYC).", "r²SCAN single point with band energies (8 atoms, 484 k-points, bands at 162 k-points): 20 s on 4 vCPUs (AMD EPYC).", "Together these used 24 vCPU-minutes."]}}